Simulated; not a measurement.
{"formula": "BaSrCr2O8", "space_group": "R-3", "property": "Seebeck coefficient against doping and temperature", "of": {"carriers": "electrons"}, "method": {"name": "Boltzmann equation at a constant relaxation time, on HSE06's bands with spin–orbit coupling, as our own script fitted them to its levels and r²SCAN's", "program": "The DFT code and BoltzTraP2 26.3.1", "known_error": "In our only tests with gaps over 1 eV in r²SCAN, on three oxides and TiCoSb, whose gaps reach 2.2 eV, it fell short of all 14 measured coefficients, typically by a third."}, "notes": ["BoltzTraP2 interpolated the bands from 103 k-points that symmetry leaves distinct, and misses further points near the edges by about 2 meV.", "Each mass is that of one parabolic band with as many electrons and the same conductivity or Seebeck coefficient.", "The values without an axis are for grains of all orientations side by side.", "While one sign of carrier conducts, the coefficient depends on how the relaxation time changes with energy, and not on its length. The second set of values has scattering in proportion to the density of states, which in doped crystals missed measurements by more, nearly always falling short, and sometimes had the wrong sign.", "Doping only moves the Fermi level in the static crystal's bands, which is crude at 10²¹ per cm³. Phonon drag and polarons are left out, and whether the crystal can be so doped or so heated isn't calculated.", "The remaining notes are on the crystal's structure and ground state.", "In a chromate or an alkali metal's vanadate, the gap in r²SCAN can be too wide, as four were by 15 to 23% in our tests."], "caution": "Some of these results are doubtful; see the notes after them.", "values": {"net_doping_per_cm3": [1e+18, 1e+19, 1e+20, 1e+21], "seebeck_coefficient_microvolt_per_K": {"300 K": [-830, -632, -433, -234], "600 K": [-874, -675, -477, -278], "900 K": [-898, -699, -501, -302]}, "seebeck_coefficient_with_scattering_by_density_of_states_microvolt_per_K": {"300 K": [-787, -589, -392, -206], "600 K": [-863, -665, -467, -269], "900 K": [-898, -700, -501, -303]}, "seebeck_coefficient_by_axis_microvolt_per_K": {"a": {"300 K": [-830, -631, -433, -233], "600 K": [-874, -676, -477, -278], "900 K": [-899, -700, -502, -303]}, "c": {"300 K": [-831, -633, -434, -234], "600 K": [-873, -675, -476, -277], "900 K": [-896, -698, -499, -300]}}, "conductivity_over_relaxation_time_1e18_per_ohm_m_s": {"300 K": [0.0025, 0.025, 0.25, 2.4], "600 K": [0.0016, 0.016, 0.16, 1.5], "900 K": [0.0011, 0.011, 0.11, 1.1]}, "conductivity_over_relaxation_time_by_axis_1e18_per_ohm_m_s": {"a": {"300 K": [0.0022, 0.022, 0.22, 2.1], "600 K": [0.0014, 0.014, 0.14, 1.3], "900 K": [0.001, 0.01, 0.1, 0.98]}, "c": {"300 K": [0.003, 0.03, 0.3, 2.9], "600 K": [0.0019, 0.019, 0.19, 1.8], "900 K": [0.0014, 0.014, 0.14, 1.3]}}, "fermi_level_above_the_conduction_band_bottom_eV": {"300 K": [-0.19, -0.13, -0.07, -0.01], "600 K": [-0.44, -0.32, -0.2, -0.08], "900 K": [-0.7, -0.52, -0.35, -0.16]}, "conductivity_mass_in_electron_masses": {"300 K": [11, 11, 11, 12], "600 K": [18, 18, 18, 19], "900 K": [25, 25, 25, 26]}, "seebeck_mass_in_electron_masses": {"300 K": [14, 14, 14, 13], "600 K": [9.5, 9.5, 9.5, 9.2], "900 K": [7.6, 7.6, 7.6, 7.4]}, "highest_power_factor_over_relaxation_time_1e10_W_per_m_K2_s": {"300 K": 13, "600 K": 12, "900 K": 10}, "doping_at_that_power_factor_per_cm3": {"300 K": 1e+21, "600 K": 1e+21, "900 K": 1e+21}, "seebeck_coefficient_at_that_power_factor_microvolt_per_K": {"300 K": -234, "600 K": -278, "900 K": -302}, "gap_of_these_bands_eV": 4.59}, "structure": {"cell": {"a": 5.318, "c": 22.486}, "sites": [["Ba", "3a", 0, 0, 0], ["Sr", "3b", 0, 0, 0.5], ["Cr", "6c", 0, 0, 0.2553], ["O", "6c", 0, 0, 0.3279], ["O", "18f", 0.021, 0.3977, 0.4342]], "relaxed_in": "r²SCAN", "starting_structure": "a calculated one from the Alexandria database"}, "ground_state": {"method": "r²SCAN", "program": "dft", "energy_above_hull_meV_per_atom": 47, "magnetic_order": "none"}, "notes_on_the_results": {"notes": ["The electrons are so heavy that they may hop rather than move in bands, which the calculation assumes.", "The bands are r²SCAN's, corrected by a fit to HSE06's own levels at 39 k-points. Near the edges the fit misses a point that is left out of it by about 1 meV, on average.", "The bands have a gap of 4.59 eV, against a gap of 3.41 eV in r²SCAN with spin–orbit coupling.", "Within 0.3 eV of their bottom, the conduction bands have minima at Γ (one valley, shared by 2 bands), at the zone-boundary point k = (0, 0.5, 1) (one valley, 0.02 eV higher), at the zone-boundary point k = (0, 0.5, 1) (one valley, 0.11 eV higher), at the zone-boundary point k = (0, 0.5, 1) (3 valleys, 0.15 eV higher) and further off at other points. Here k is in the reciprocal axes of the conventional cell. Valleys with a barrier of under 15 meV between them count as one.", "The highest power factor is sought among the dopings of 10¹⁷ to 10²¹ per cm³ that give the coefficient the carriers' own sign, and leave the Fermi level within 0.5 eV of the gap. At 300, 600 and 900 K it is still rising at one of those limits."]}, "run_times": {"this_property": ["r²SCAN+SOC single point with band energies, 4 runs (12 atoms, 49 k-points): from 8 s (bands at 5 k-points) to 44 s (bands at 93 k-points) on 16 vCPUs (Intel Xeon), summing to 78 s.", "Gaussian-process model of a hybrid's correction to the bands, 3 runs: 1 to 2 s each on 4 vCPUs (AMD EPYC), summing to 4 s.", "HSE06+SOC single point with band energies, 2 runs (12 atoms, 25 k-points, light settings): 65 s (bands at 15 k-points) and 2.7 min (bands at 19 k-points) on 16 vCPUs.", "BoltzTraP2, band interpolation and Boltzmann transport (12 atoms, 11 bands, 103 irreducible k-points): 7 s on 4 vCPUs (AMD EPYC).", "BoltzTraP2, band interpolation and search for valleys (12 atoms, 11 bands, 103 irreducible k-points): 3 s on 4 vCPUs (AMD EPYC).", "Together these used 82 vCPU-minutes."]}}